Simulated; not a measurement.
{"material": "amorphous Si₀.₈Ta₀.₂O₁.₂₈N₀.₅₅ on GaN", "family": "amorphous insulators on GaN and silicon carbide", "design": {"channel": "GaN", "host": "Si", "guest": "Ta", "share": 0.2, "nitrogen": 0.3}, "what": "one periodic stack of amorphous Si₀.₈Ta₀.₂O₁.₂₈N₀.₅₅ and GaN(0001), with two interfaces", "formula": "Ga120Ta9H18N147O63Si36", "method": "Quenched from the melt with the learned potential PET-MAD, and partly relaxed in r²SCAN with the channel's inner planes held. The barriers use this stack's line-up, HSE06 edges for the channel, and dielectric-dependent PBE0 edges for the vibrating glass. The channel is two mirrored halves, whose backs are capped with hydrogen and face each other across a gap.", "check_against_measurements": {"summary": "Barriers for holes were compared with 18 photoemission values from three groups, mostly of simple oxides on GaN. A change of insulator within one group's values was 0.63 eV off, against 1.03 eV for predicting no change, but among the metal oxides alone it was hardly better than predicting no change. Barriers for electrons failed the same check (1.6 eV off, no better than no change), and oxynitrides, the interface's own dipole and the other properties are unchecked.", "properties": {"barrier for holes": {"bar": "missed, with an error in a change of 0.63 eV, where 0.5 was allowed and predicting no change gives 1.03", "least_change_taken_as_resolved": "0.65 eV"}}, "failed": {"barrier for electrons": "an error in a change of 1.63 eV, against a bar of 0.50 and 1.60 for predicting no change"}}, "known_limit": "Against 12 measured cases on GaN and SiC, ten of this method's conduction edges were within about 0.8 eV, as often high as low. MgO's was about 3 eV too low, and that of an oxide of Al and Ti 1.5 eV too high. So a change in the barrier for electrons between insulators was no better than predicting none.", "caveats": ["By our own rule, a cell is partly crystallised if its cations' strongest Bragg peak is over half a perfect crystal's. Glassy ones have 0.15 to 0.4 of it, and some lie between.", "The hybrid's gaps of these glasses can miss those of real films by about 2 eV either way. Silica's is 9.9 eV against a measured 8.9 (Afanas'ev and Stesmans, 2000), and MgO's barriers on GaN are 2.3 eV for holes and 0.1 for electrons, against a measured 1.2 and 2.8 (Supardan and colleagues, 2019)."], "against_photoemission": "This very pair wasn't compared. In the check's SiO₂ on GaN, the barrier for holes is within 0.1 eV of the median of 2 series of measurements (whose values span 1.2 eV). Nitrogen moves the valence edge, and this design may miss by another amount.", "quench_ps": 13.8, "partly_crystallised": false, "strongest_bragg_peak_of_the_cations": 0.18, "barriers_ev": {"electrons": 2.174, "holes": 0.619}, "r2scan_gap_at_one_k_point_ev": 1.244, "largest_force_left_ev_angstrom": 0.058, "structure_from_learned_potential": {"lattice_angstrom": [[9.567, 5.524, 0.0], [-9.567, 5.524, 0.0], [0.0, 0.0, 47.856]], "sites_fractional": [["Ga", 0.0035, 0.5044, 0.5839], ["Ga", 0.1672, 0.8373, 0.5848], ["Ga", 0.9988, 0.0048, 0.5853], ["Ga", 0.1781, 0.343, 0.587], ["Ga", 0.3392, 0.6682, 0.5871], ["Ga", 0.3413, 0.1674, 0.5813], ["Ga", 0.5041, 0.4874, 0.5928], ["Ga", 0.6738, 0.8327, 0.5859], ["Ga", 0.5029, 0.0025, 0.586], ["Ga", 0.6605, 0.3489, 0.5868], ["Ga", 0.814, 0.6455, 0.5921], ["Ga", 0.8349, 0.1809, 0.586], ["N", 0.171, 0.6697, 0.5735], ["N", 0.3347, 0.9955, 0.5709], ["N", 0.1698, 0.1704, 0.5748], ["N", 0.3412, 0.5045, 0.5737], ["N", 0.5061, 0.8363, 0.574], ["N", 0.4952, 0.3349, 0.5697], ["N", 0.6648, 0.6655, 0.5737], ["N", 0.8343, 0.0107, 0.5736], ["N", 0.6651, 0.1759, 0.5744], ["N", 0.8402, 0.5011, 0.5724], ["N", 0.9994, 0.839, 0.574], ["N", 0.0091, 0.3394, 0.573], ["Ga", 0.1678, 0.6671, 0.532], ["Ga", 0.3335, 0.9986, 0.5309], ["Ga", 0.1667, 0.1674, 0.5321], ["Ga", 0.3363, 0.5007, 0.5331], ["Ga", 0.5009, 0.8332, 0.5325], ["Ga", 0.5007, 0.3359, 0.5308], ["Ga", 0.666, 0.6644, 0.5334], ["Ga", 0.8328, 0.0009, 0.5322], ["Ga", 0.6659, 0.1687, 0.5327], ["Ga", 0.8337, 0.501, 0.5322], ["Ga", 0.9983, 0.8327, 0.5331], ["Ga", 0.0017, 0.3343, 0.5319], ["N", 0.0, 0.5, 0.5186], ["N", 0.1667, 0.8333, 0.5186], ["N", 0.0, 0.0, 0.5186], ["N", 0.1667, 0.3333, 0.5186], ["N", 0.3333, 0.6667, 0.5186], ["N", 0.3333, 0.1667, 0.5186], ["N", 0.5, 0.5, 0.5186], ["N", 0.6667, 0.8333, 0.5186], ["N", 0.5, 0.0, 0.5186], ["N", 0.6667, 0.3333, 0.5186], ["N", 0.8333, 0.6667, 0.5186], ["N", 0.8333, 0.1667, 0.5186], ["Ga", 0.0, 0.5, 0.4778], ["Ga", 0.1667, 0.8333, 0.4778], ["Ga", 0.0, 0.0, 0.4778], ["Ga", 0.1667, 0.3333, 0.4778], ["Ga", 0.3333, 0.6667, 0.4778], ["Ga", 0.3333, 0.1667, 0.4778], ["Ga", 0.5, 0.5, 0.4778], ["Ga", 0.6667, 0.8333, 0.4778], ["Ga", 0.5, 0.0, 0.4778], ["Ga", 0.6667, 0.3333, 0.4778], ["Ga", 0.8333, 0.6667, 0.4778], ["Ga", 0.8333, 0.1667, 0.4778], ["N", 0.1667, 0.6667, 0.4644], ["N", 0.3333, 1.0, 0.4644], ["N", 0.1667, 0.1667, 0.4644], ["N", 0.3333, 0.5, 0.4644], ["N", 0.5, 0.8333, 0.4644], ["N", 0.5, 0.3333, 0.4644], ["N", 0.6667, 0.6667, 0.4644], ["N", 0.8333, 1.0, 0.4644], ["N", 0.6667, 0.1667, 0.4644], ["N", 0.8333, 0.5, 0.4644], ["N", 0.0, 0.8333, 0.4644], ["N", 1.0, 0.3333, 0.4644], ["Ga", 0.1667, 0.6667, 0.4235], ["Ga", 0.3333, 1.0, 0.4235], ["Ga", 0.1667, 0.1667, 0.4235], ["Ga", 0.3333, 0.5, 0.4235], ["Ga", 0.5, 0.8333, 0.4235], ["Ga", 0.5, 0.3333, 0.4235], ["Ga", 0.6667, 0.6667, 0.4235], ["Ga", 0.8333, 1.0, 0.4235], ["Ga", 0.6667, 0.1667, 0.4235], ["Ga", 0.8333, 0.5, 0.4235], ["Ga", 0.0, 0.8333, 0.4235], ["Ga", 1.0, 0.3333, 0.4235], ["N", 0.0, 0.5, 0.4101], ["N", 0.1667, 0.8333, 0.4101], ["N", 0.0, 0.0, 0.4101], ["N", 0.1667, 0.3333, 0.4101], ["N", 0.3333, 0.6667, 0.4101], ["N", 0.3333, 0.1667, 0.4101], ["N", 0.5, 0.5, 0.4101], ["N", 0.6667, 0.8333, 0.4101], ["N", 0.5, 0.0, 0.4101], ["N", 0.6667, 0.3333, 0.4101], ["N", 0.8333, 0.6667, 0.4101], ["N", 0.8333, 0.1667, 0.4101], ["Ga", 0.0, 0.5, 0.3692], ["Ga", 0.1667, 0.8333, 0.3692], ["Ga", 0.0, 0.0, 0.3692], ["Ga", 0.1667, 0.3333, 0.3692], ["Ga", 0.3333, 0.6667, 0.3692], ["Ga", 0.3333, 0.1667, 0.3692], ["Ga", 0.5, 0.5, 0.3692], ["Ga", 0.6667, 0.8333, 0.3692], ["Ga", 0.5, 0.0, 0.3692], ["Ga", 0.6667, 0.3333, 0.3692], ["Ga", 0.8333, 0.6667, 0.3692], ["Ga", 0.8333, 0.1667, 0.3692], ["N", 0.1667, 0.6667, 0.3558], ["N", 0.3333, 1.0, 0.3558], ["N", 0.1667, 0.1667, 0.3558], ["N", 0.3333, 0.5, 0.3558], ["N", 0.5, 0.8333, 0.3558], ["N", 0.5, 0.3333, 0.3558], ["N", 0.6667, 0.6667, 0.3558], ["N", 0.8333, 1.0, 0.3558], ["N", 0.6667, 0.1667, 0.3558], ["N", 0.8333, 0.5, 0.3558], ["N", 0.0, 0.8333, 0.3558], ["N", 1.0, 0.3333, 0.3558], ["H", 0.3333, 1.0, 0.3345], ["H", 0.1667, 0.1667, 0.3345], ["H", 0.3333, 0.5, 0.3345], ["H", 0.5, 0.8333, 0.3345], ["H", 0.6667, 0.6667, 0.3345], ["H", 0.6667, 0.1667, 0.3345], ["H", 0.8333, 0.5, 0.3345], ["H", 0.0, 0.8333, 0.3345], ["H", 1.0, 0.3333, 0.3345], ["Ga", 0.006, 0.4923, 0.0002], ["Ga", 0.1695, 0.8317, 0.0068], ["Ga", 0.9932, 0.9941, 0.9977], ["Ga", 0.1747, 0.3311, 0.9993], ["Ga", 0.3403, 0.6684, 0.9991], ["Ga", 0.337, 0.1632, 0.999], ["Ga", 0.5027, 0.4975, 0.0032], ["Ga", 0.6678, 0.8317, 0.0049], ["Ga", 0.5127, 0.009, 0.0001], ["Ga", 0.6719, 0.337, 0.9989], ["Ga", 0.8353, 0.6665, 0.0002], ["Ga", 0.8421, 0.168, 0.9999], ["N", 0.17, 0.6644, 0.013], ["N", 0.3384, 0.9987, 0.0132], ["N", 0.1652, 0.157, 0.0121], ["N", 0.3367, 0.5018, 0.0136], ["N", 0.5001, 0.8364, 0.0143], ["N", 0.5024, 0.329, 0.0145], ["N", 0.6681, 0.6642, 0.0155], ["N", 0.8356, 0.0005, 0.0143], ["N", 0.6782, 0.1748, 0.0132], ["N", 0.8425, 0.5017, 0.0127], ["N", 0.0025, 0.8337, 0.0128], ["N", 0.0081, 0.3302, 0.0144], ["Ga", 0.1669, 0.6644, 0.0548], ["Ga", 0.3359, 0.0021, 0.0549], ["Ga", 0.1661, 0.1651, 0.0534], ["Ga", 0.3332, 0.5, 0.0544], ["Ga", 0.499, 0.8336, 0.0548], ["Ga", 0.5007, 0.3323, 0.0547], ["Ga", 0.6665, 0.6657, 0.0556], ["Ga", 0.8347, 0.0015, 0.0548], ["Ga", 0.6691, 0.1687, 0.0541], ["Ga", 0.8343, 0.4997, 0.0538], ["Ga", 0.9985, 0.8338, 0.0547], ["Ga", 0.001, 0.3324, 0.0545], ["N", 0.0, 0.5, 0.0676], ["N", 0.1667, 0.8333, 0.0676], ["N", 0.0, 0.0, 0.0676], ["N", 0.1667, 0.3333, 0.0676], ["N", 0.3333, 0.6667, 0.0676], ["N", 0.3333, 0.1667, 0.0676], ["N", 0.5, 0.5, 0.0676], ["N", 0.6667, 0.8333, 0.0676], ["N", 0.5, 0.0, 0.0676], ["N", 0.6667, 0.3333, 0.0676], ["N", 0.8333, 0.6667, 0.0676], ["N", 0.8333, 0.1667, 0.0676], ["Ga", 0.0, 0.5, 0.1085], ["Ga", 0.1667, 0.8333, 0.1085], ["Ga", 0.0, 0.0, 0.1085], ["Ga", 0.1667, 0.3333, 0.1085], ["Ga", 0.3333, 0.6667, 0.1085], ["Ga", 0.3333, 0.1667, 0.1085], ["Ga", 0.5, 0.5, 0.1085], ["Ga", 0.6667, 0.8333, 0.1085], ["Ga", 0.5, 0.0, 0.1085], ["Ga", 0.6667, 0.3333, 0.1085], ["Ga", 0.8333, 0.6667, 0.1085], ["Ga", 0.8333, 0.1667, 0.1085], ["N", 0.1667, 0.6667, 0.1219], ["N", 0.3333, 1.0, 0.1219], ["N", 0.1667, 0.1667, 0.1219], ["N", 0.3333, 0.5, 0.1219], ["N", 0.5, 0.8333, 0.1219], ["N", 0.5, 0.3333, 0.1219], ["N", 0.6667, 0.6667, 0.1219], ["N", 0.8333, 1.0, 0.1219], ["N", 0.6667, 0.1667, 0.1219], ["N", 0.8333, 0.5, 0.1219], ["N", 0.0, 0.8333, 0.1219], ["N", 1.0, 0.3333, 0.1219], ["Ga", 0.1667, 0.6667, 0.1628], ["Ga", 0.3333, 1.0, 0.1628], ["Ga", 0.1667, 0.1667, 0.1628], ["Ga", 0.3333, 0.5, 0.1628], ["Ga", 0.5, 0.8333, 0.1628], ["Ga", 0.5, 0.3333, 0.1628], ["Ga", 0.6667, 0.6667, 0.1628], ["Ga", 0.8333, 1.0, 0.1628], ["Ga", 0.6667, 0.1667, 0.1628], ["Ga", 0.8333, 0.5, 0.1628], ["Ga", 0.0, 0.8333, 0.1628], ["Ga", 1.0, 0.3333, 0.1628], ["N", 0.0, 0.5, 0.1762], ["N", 0.1667, 0.8333, 0.1762], ["N", 0.0, 0.0, 0.1762], ["N", 0.1667, 0.3333, 0.1762], ["N", 0.3333, 0.6667, 0.1762], ["N", 0.3333, 0.1667, 0.1762], ["N", 0.5, 0.5, 0.1762], ["N", 0.6667, 0.8333, 0.1762], ["N", 0.5, 0.0, 0.1762], ["N", 0.6667, 0.3333, 0.1762], ["N", 0.8333, 0.6667, 0.1762], ["N", 0.8333, 0.1667, 0.1762], ["Ga", 0.0, 0.5, 0.2171], ["Ga", 0.1667, 0.8333, 0.2171], ["Ga", 0.0, 0.0, 0.2171], ["Ga", 0.1667, 0.3333, 0.2171], ["Ga", 0.3333, 0.6667, 0.2171], ["Ga", 0.3333, 0.1667, 0.2171], ["Ga", 0.5, 0.5, 0.2171], ["Ga", 0.6667, 0.8333, 0.2171], ["Ga", 0.5, 0.0, 0.2171], ["Ga", 0.6667, 0.3333, 0.2171], ["Ga", 0.8333, 0.6667, 0.2171], ["Ga", 0.8333, 0.1667, 0.2171], ["N", 0.1667, 0.6667, 0.2305], ["N", 0.3333, 1.0, 0.2305], ["N", 0.1667, 0.1667, 0.2305], ["N", 0.3333, 0.5, 0.2305], ["N", 0.5, 0.8333, 0.2305], ["N", 0.5, 0.3333, 0.2305], ["N", 0.6667, 0.6667, 0.2305], ["N", 0.8333, 1.0, 0.2305], ["N", 0.6667, 0.1667, 0.2305], ["N", 0.8333, 0.5, 0.2305], ["N", 0.0, 0.8333, 0.2305], ["N", 1.0, 0.3333, 0.2305], ["H", 0.3333, 1.0, 0.2518], ["H", 0.1667, 0.1667, 0.2518], ["H", 0.3333, 0.5, 0.2518], ["H", 0.5, 0.8333, 0.2518], ["H", 0.6667, 0.6667, 0.2518], ["H", 0.6667, 0.1667, 0.2518], ["H", 0.8333, 0.5, 0.2518], ["H", 0.0, 0.8333, 0.2518], ["H", 1.0, 0.3333, 0.2518], ["O", 0.0669, 0.1334, 0.9209], ["Ta", 0.526, 0.4963, 0.889], ["Ta", 0.3805, 0.0618, 0.6456], ["N", 0.2131, 0.3241, 0.9608], ["N", 0.3563, 0.6331, 0.7271], ["O", 0.1746, 0.8004, 0.8888], ["O", 0.9815, 0.5377, 0.8918], ["O", 0.2253, 0.0858, 0.8878], ["O", 0.9371, 0.8783, 0.7606], ["O", 0.6181, 0.2742, 0.7102], ["O", 0.3843, 0.3673, 0.9163], ["O", 0.4348, 0.1668, 0.6143], ["Si", 0.0732, 0.3047, 0.7595], ["N", 0.3794, 0.8459, 0.7795], ["Ta", 0.0739, 0.7064, 0.6458], ["O", 0.6434, 0.8268, 0.9667], ["O", 0.6827, 0.6613, 0.757], ["Si", 0.6764, 0.516, 0.765], ["O", 0.3588, 0.9195, 0.9289], ["Ta", 0.901, 0.6804, 0.8135], ["Si", 0.4563, 0.2568, 0.7856], ["O", 0.0143, 0.5106, 0.6319], ["N", 0.499, 0.1429, 0.7848], ["Si", 0.5679, 0.9553, 0.6557], ["O", 0.8523, 0.8285, 0.8113], ["Ta", 0.043, 0.274, 0.9374], ["N", 0.7889, 0.6621, 0.9628], ["Si", 0.358, 0.3222, 0.9485], ["Si", 0.2887, 0.4772, 0.7099], ["Si", 0.0873, 0.0089, 0.9086], ["O", 0.9744, 0.3121, 0.6728], ["Si", 0.5065, 0.1075, 0.7063], ["Si", 0.6678, 0.5052, 0.9497], ["O", 0.181, 0.3424, 0.824], ["N", 0.5393, 0.9958, 0.7278], ["Si", 0.7707, 0.356, 0.7242], ["O", 0.986, 0.7256, 0.6781], ["O", 0.4324, 0.2364, 0.6654], ["O", 0.7645, 0.4604, 0.7473], ["O", 0.9247, 0.9643, 0.8567], ["O", 0.3613, 0.3733, 0.7109], ["Si", 0.0781, 0.9377, 0.7803], ["O", 0.3681, 0.3959, 0.6241], ["N", 0.9278, 0.9418, 0.6707], ["O", 0.3316, 0.6433, 0.6249], ["O", 0.2212, 0.7035, 0.6685], ["O", 0.957, 0.2828, 0.9019], ["N", 0.0885, 0.0614, 0.8052], ["Si", 0.5576, 0.7603, 0.883], ["O", 0.7342, 0.9176, 0.7366], ["O", 0.0771, 0.9433, 0.7117], ["N", 0.3515, 0.1138, 0.7114], ["Si", 0.1914, 0.8334, 0.9211], ["N", 0.2572, 0.7952, 0.8371], ["O", 0.4928, 0.794, 0.666], ["Si", 0.3969, 0.1562, 0.8827], ["Si", 0.2308, 0.7553, 0.8018], ["N", 0.6628, 0.5649, 0.9176], ["O", 0.5346, 0.9822, 0.8236], ["Ta", 0.7848, 0.8033, 0.9373], ["O", 0.9885, 0.0553, 0.6269], ["O", 0.9765, 0.5667, 0.8239], ["O", 0.1221, 0.6953, 0.9404], ["Si", 0.8267, 0.9456, 0.6441], ["O", 0.735, 0.5365, 0.7969], ["Si", 0.8505, 0.8056, 0.871], ["O", 0.862, 0.0841, 0.8178], ["Si", 0.9645, 0.3345, 0.7062], ["N", 0.6226, 0.8377, 0.9154], ["O", 0.732, 0.8256, 0.6228], ["N", 0.3688, 0.1755, 0.9596], ["N", 0.296, 0.5055, 0.6733], ["O", 0.9164, 0.9362, 0.9614], ["O", 0.8988, 0.1828, 0.9624], ["O", 0.8146, 0.7543, 0.7128], ["Si", 0.2038, 0.2412, 0.8029], ["N", 0.8156, 0.2211, 0.7261], ["N", 0.694, 0.0696, 0.7763], ["O", 0.4272, 0.5973, 0.8882], ["Si", 0.7091, 0.0533, 0.7405], ["Ta", 0.3795, 0.8053, 0.7387], ["Si", 0.2179, 0.9779, 0.7276], ["Si", 0.4446, 0.0918, 0.9419], ["O", 0.1972, 0.5905, 0.8006], ["N", 0.1952, 0.2242, 0.6696], ["O", 0.1653, 0.4904, 0.9166], ["N", 0.9912, 0.3373, 0.7902], ["O", 0.1227, 0.3472, 0.6284], ["N", 0.5453, 0.0388, 0.9609], ["Ta", 0.5128, 0.8546, 0.9449], ["Si", 0.3377, 0.6643, 0.658], ["O", 0.9398, 0.7015, 0.6221], ["N", 0.3443, 0.6831, 0.9587], ["N", 0.0872, 0.7942, 0.7935], ["N", 0.9245, 0.7174, 0.8547], ["O", 0.3581, 0.2638, 0.8091], ["Ta", 0.0714, 0.6598, 0.8595], ["Si", 0.0848, 0.064, 0.656], ["O", 0.2363, 0.8398, 0.7269], ["O", 0.5033, 0.4622, 0.9638], ["O", 0.2248, 0.8503, 0.6233], ["O", 0.505, 0.9787, 0.6259], ["Si", 0.7931, 0.8108, 0.7426], ["Si", 0.3372, 0.241, 0.6912], ["Si", 0.9321, 0.9881, 0.8233], ["O", 0.21, 0.0249, 0.7595], ["O", 0.9153, 0.4541, 0.7069], ["Si", 0.4212, 0.9164, 0.8488], ["O", 0.0621, 0.466, 0.9641], ["N", 0.1123, 0.3706, 0.725], ["O", 0.4836, 0.1715, 0.912], ["Si", 0.1813, 0.588, 0.9442], ["O", 0.4913, 0.8488, 0.8693], ["O", 0.9453, 0.1391, 0.7613], ["Si", 0.8624, 0.1599, 0.7887], ["Si", 0.9811, 0.3505, 0.6399], ["O", 0.735, 0.0121, 0.6564], ["O", 0.1825, 0.993, 0.6546], ["O", 0.474, 0.3176, 0.8707], ["Si", 0.5271, 0.0128, 0.7906], ["O", 0.66, 0.4827, 0.6119], ["O", 0.4203, 0.0491, 0.8637], ["O", 0.5146, 0.3919, 0.7661], ["O", 0.8478, 0.2407, 0.623], ["N", 0.67, 0.7082, 0.8697], ["Si", 0.1075, 0.4418, 0.8184], ["Si", 0.9472, 0.8336, 0.6927], ["Si", 0.2616, 0.3765, 0.6487], ["O", 0.6847, 0.3762, 0.9608], ["N", 0.5068, 0.0462, 0.6739], ["Si", 0.0464, 0.4354, 0.8876], ["N", 0.0993, 0.48, 0.8542], ["O", 0.1414, 0.9387, 0.9324], ["O", 0.2113, 0.3039, 0.7714], ["N", 0.9174, 0.8641, 0.9045]]}, "structure_after_r2scan": {"lattice_angstrom": [[9.567, 5.524, 0.0], [-9.567, 5.524, 0.0], [0.0, 0.0, 47.856]], "sites_fractional": [["Ga", 0.0011, 0.5027, 0.5856], ["Ga", 0.1644, 0.8363, 0.5844], ["Ga", 0.9933, 0.0025, 0.5852], ["Ga", 0.1845, 0.3409, 0.5899], ["Ga", 0.3348, 0.6658, 0.5871], ["Ga", 0.336, 0.1658, 0.5815], ["Ga", 0.5095, 0.4943, 0.5877], ["Ga", 0.668, 0.8321, 0.5848], ["Ga", 0.4984, 0.0011, 0.5859], ["Ga", 0.6569, 0.3456, 0.5871], ["Ga", 0.8114, 0.6455, 0.5908], ["Ga", 0.8316, 0.1823, 0.5865], ["N", 0.1674, 0.668, 0.5735], ["N", 0.3321, 0.9951, 0.5707], ["N", 0.1648, 0.1664, 0.5742], ["N", 0.3429, 0.5045, 0.5735], ["N", 0.5005, 0.8343, 0.5738], ["N", 0.4922, 0.3306, 0.569], ["N", 0.6673, 0.6695, 0.5719], ["N", 0.8302, 0.0104, 0.5737], ["N", 0.6607, 0.1732, 0.5738], ["N", 0.8372, 0.4986, 0.5727], ["N", 0.9964, 0.8376, 0.5736], ["N", 0.011, 0.3392, 0.5743], ["Ga", 0.1668, 0.6665, 0.5323], ["Ga", 0.3334, 0.9988, 0.5309], ["Ga", 0.1659, 0.1673, 0.5324], ["Ga", 0.3355, 0.5002, 0.533], ["Ga", 0.4997, 0.8329, 0.5325], ["Ga", 0.5003, 0.3345, 0.5303], ["Ga", 0.6671, 0.666, 0.5321], ["Ga", 0.8326, 0.0015, 0.5323], ["Ga", 0.6653, 0.1682, 0.5327], ["Ga", 0.8338, 0.5006, 0.5324], ["Ga", 0.9982, 0.8331, 0.5329], ["Ga", 0.0024, 0.3346, 0.5329], ["N", 0.0, 0.5, 0.5186], ["N", 0.1667, 0.8333, 0.5186], ["N", 0.0, 0.0, 0.5186], ["N", 0.1667, 0.3333, 0.5186], ["N", 0.3333, 0.6667, 0.5186], ["N", 0.3333, 0.1667, 0.5186], ["N", 0.5, 0.5, 0.5186], ["N", 0.6667, 0.8333, 0.5186], ["N", 0.5, 0.0, 0.5186], ["N", 0.6667, 0.3333, 0.5186], ["N", 0.8333, 0.6667, 0.5186], ["N", 0.8333, 0.1667, 0.5186], ["Ga", 0.0, 0.5, 0.4778], ["Ga", 0.1667, 0.8333, 0.4778], ["Ga", 0.0, 0.0, 0.4778], ["Ga", 0.1667, 0.3333, 0.4778], ["Ga", 0.3333, 0.6667, 0.4778], ["Ga", 0.3333, 0.1667, 0.4778], ["Ga", 0.5, 0.5, 0.4778], ["Ga", 0.6667, 0.8333, 0.4778], ["Ga", 0.5, 0.0, 0.4778], ["Ga", 0.6667, 0.3333, 0.4778], ["Ga", 0.8333, 0.6667, 0.4778], ["Ga", 0.8333, 0.1667, 0.4778], ["N", 0.1667, 0.6667, 0.4644], ["N", 0.3333, 1.0, 0.4644], ["N", 0.1667, 0.1667, 0.4644], ["N", 0.3333, 0.5, 0.4644], ["N", 0.5, 0.8333, 0.4644], ["N", 0.5, 0.3333, 0.4644], ["N", 0.6667, 0.6667, 0.4644], ["N", 0.8333, 1.0, 0.4644], ["N", 0.6667, 0.1667, 0.4644], ["N", 0.8333, 0.5, 0.4644], ["N", 0.0, 0.8333, 0.4644], ["N", 1.0, 0.3333, 0.4644], ["Ga", 0.1667, 0.6667, 0.4235], ["Ga", 0.3333, 1.0, 0.4235], ["Ga", 0.1667, 0.1667, 0.4235], ["Ga", 0.3333, 0.5, 0.4235], ["Ga", 0.5, 0.8333, 0.4235], ["Ga", 0.5, 0.3333, 0.4235], ["Ga", 0.6667, 0.6667, 0.4235], ["Ga", 0.8333, 1.0, 0.4235], ["Ga", 0.6667, 0.1667, 0.4235], ["Ga", 0.8333, 0.5, 0.4235], ["Ga", 0.0, 0.8333, 0.4235], ["Ga", 1.0, 0.3333, 0.4235], ["N", 0.0, 0.5, 0.4101], ["N", 0.1667, 0.8333, 0.4101], ["N", 0.0, 0.0, 0.4101], ["N", 0.1667, 0.3333, 0.4101], ["N", 0.3333, 0.6667, 0.4101], ["N", 0.3333, 0.1667, 0.4101], ["N", 0.5, 0.5, 0.4101], ["N", 0.6667, 0.8333, 0.4101], ["N", 0.5, 0.0, 0.4101], ["N", 0.6667, 0.3333, 0.4101], ["N", 0.8333, 0.6667, 0.4101], ["N", 0.8333, 0.1667, 0.4101], ["Ga", 0.0, 0.5, 0.3692], ["Ga", 0.1667, 0.8333, 0.3692], ["Ga", 0.0, 0.0, 0.3692], ["Ga", 0.1667, 0.3333, 0.3692], ["Ga", 0.3333, 0.6667, 0.3692], ["Ga", 0.3333, 0.1667, 0.3692], ["Ga", 0.5, 0.5, 0.3692], ["Ga", 0.6667, 0.8333, 0.3692], ["Ga", 0.5, 0.0, 0.3692], ["Ga", 0.6667, 0.3333, 0.3692], ["Ga", 0.8333, 0.6667, 0.3692], ["Ga", 0.8333, 0.1667, 0.3692], ["N", 0.1667, 0.6667, 0.3558], ["N", 0.3333, 1.0, 0.3558], ["N", 0.1667, 0.1667, 0.3558], ["N", 0.3333, 0.5, 0.3558], ["N", 0.5, 0.8333, 0.3558], ["N", 0.5, 0.3333, 0.3558], ["N", 0.6667, 0.6667, 0.3558], ["N", 0.8333, 1.0, 0.3558], ["N", 0.6667, 0.1667, 0.3558], ["N", 0.8333, 0.5, 0.3558], ["N", 0.0, 0.8333, 0.3558], ["N", 1.0, 0.3333, 0.3558], ["H", 0.3333, 1.0, 0.3345], ["H", 0.1667, 0.1667, 0.3345], ["H", 0.3333, 0.5, 0.3345], ["H", 0.5, 0.8333, 0.3345], ["H", 0.6667, 0.6667, 0.3345], ["H", 0.6667, 0.1667, 0.3345], ["H", 0.8333, 0.5, 0.3345], ["H", 0.0, 0.8333, 0.3345], ["H", 1.0, 0.3333, 0.3345], ["Ga", 0.0019, 0.4905, 0.0003], ["Ga", 0.1667, 0.8303, 0.006], ["Ga", 0.9894, 0.992, 0.9971], ["Ga", 0.1706, 0.3296, 0.9991], ["Ga", 0.3354, 0.6658, 0.9987], ["Ga", 0.3332, 0.1617, 0.9987], ["Ga", 0.4996, 0.4958, 0.0028], ["Ga", 0.6648, 0.8305, 0.0041], ["Ga", 0.5088, 0.0085, 0.9994], ["Ga", 0.6682, 0.3355, 0.9982], ["Ga", 0.8321, 0.6647, 0.9993], ["Ga", 0.8382, 0.1665, 0.9998], ["N", 0.1665, 0.6627, 0.0131], ["N", 0.3353, 0.9976, 0.0132], ["N", 0.1619, 0.1557, 0.0121], ["N", 0.3342, 0.5004, 0.0135], ["N", 0.4971, 0.8351, 0.0138], ["N", 0.4999, 0.3281, 0.0143], ["N", 0.6652, 0.6634, 0.0151], ["N", 0.8321, 0.9987, 0.0141], ["N", 0.6747, 0.1736, 0.013], ["N", 0.8387, 0.4999, 0.0125], ["N", 0.9994, 0.8317, 0.0126], ["N", 0.0049, 0.3287, 0.0144], ["Ga", 0.1667, 0.6644, 0.0547], ["Ga", 0.3353, 0.0018, 0.0546], ["Ga", 0.1656, 0.1649, 0.0532], ["Ga", 0.3329, 0.4998, 0.0542], ["Ga", 0.4986, 0.8336, 0.0543], ["Ga", 0.5004, 0.3322, 0.0544], ["Ga", 0.6662, 0.6657, 0.0552], ["Ga", 0.8342, 0.0011, 0.0545], ["Ga", 0.6687, 0.1687, 0.0538], ["Ga", 0.8337, 0.4995, 0.0536], ["Ga", 0.9981, 0.8337, 0.0544], ["Ga", 0.0008, 0.3322, 0.0544], ["N", 0.0, 0.5, 0.0676], ["N", 0.1667, 0.8333, 0.0676], ["N", 0.0, 0.0, 0.0676], ["N", 0.1667, 0.3333, 0.0676], ["N", 0.3333, 0.6667, 0.0676], ["N", 0.3333, 0.1667, 0.0676], ["N", 0.5, 0.5, 0.0676], ["N", 0.6667, 0.8333, 0.0676], ["N", 0.5, 0.0, 0.0676], ["N", 0.6667, 0.3333, 0.0676], ["N", 0.8333, 0.6667, 0.0676], ["N", 0.8333, 0.1667, 0.0676], ["Ga", 0.0, 0.5, 0.1085], ["Ga", 0.1667, 0.8333, 0.1085], ["Ga", 0.0, 0.0, 0.1085], ["Ga", 0.1667, 0.3333, 0.1085], ["Ga", 0.3333, 0.6667, 0.1085], ["Ga", 0.3333, 0.1667, 0.1085], ["Ga", 0.5, 0.5, 0.1085], ["Ga", 0.6667, 0.8333, 0.1085], ["Ga", 0.5, 0.0, 0.1085], ["Ga", 0.6667, 0.3333, 0.1085], ["Ga", 0.8333, 0.6667, 0.1085], ["Ga", 0.8333, 0.1667, 0.1085], ["N", 0.1667, 0.6667, 0.1219], ["N", 0.3333, 1.0, 0.1219], ["N", 0.1667, 0.1667, 0.1219], ["N", 0.3333, 0.5, 0.1219], ["N", 0.5, 0.8333, 0.1219], ["N", 0.5, 0.3333, 0.1219], ["N", 0.6667, 0.6667, 0.1219], ["N", 0.8333, 1.0, 0.1219], ["N", 0.6667, 0.1667, 0.1219], ["N", 0.8333, 0.5, 0.1219], ["N", 0.0, 0.8333, 0.1219], ["N", 1.0, 0.3333, 0.1219], ["Ga", 0.1667, 0.6667, 0.1628], ["Ga", 0.3333, 1.0, 0.1628], ["Ga", 0.1667, 0.1667, 0.1628], ["Ga", 0.3333, 0.5, 0.1628], ["Ga", 0.5, 0.8333, 0.1628], ["Ga", 0.5, 0.3333, 0.1628], ["Ga", 0.6667, 0.6667, 0.1628], ["Ga", 0.8333, 1.0, 0.1628], ["Ga", 0.6667, 0.1667, 0.1628], ["Ga", 0.8333, 0.5, 0.1628], ["Ga", 0.0, 0.8333, 0.1628], ["Ga", 1.0, 0.3333, 0.1628], ["N", 0.0, 0.5, 0.1762], ["N", 0.1667, 0.8333, 0.1762], ["N", 0.0, 0.0, 0.1762], ["N", 0.1667, 0.3333, 0.1762], ["N", 0.3333, 0.6667, 0.1762], ["N", 0.3333, 0.1667, 0.1762], ["N", 0.5, 0.5, 0.1762], ["N", 0.6667, 0.8333, 0.1762], ["N", 0.5, 0.0, 0.1762], ["N", 0.6667, 0.3333, 0.1762], ["N", 0.8333, 0.6667, 0.1762], ["N", 0.8333, 0.1667, 0.1762], ["Ga", 0.0, 0.5, 0.2171], ["Ga", 0.1667, 0.8333, 0.2171], ["Ga", 0.0, 0.0, 0.2171], ["Ga", 0.1667, 0.3333, 0.2171], ["Ga", 0.3333, 0.6667, 0.2171], ["Ga", 0.3333, 0.1667, 0.2171], ["Ga", 0.5, 0.5, 0.2171], ["Ga", 0.6667, 0.8333, 0.2171], ["Ga", 0.5, 0.0, 0.2171], ["Ga", 0.6667, 0.3333, 0.2171], ["Ga", 0.8333, 0.6667, 0.2171], ["Ga", 0.8333, 0.1667, 0.2171], ["N", 0.1667, 0.6667, 0.2305], ["N", 0.3333, 1.0, 0.2305], ["N", 0.1667, 0.1667, 0.2305], ["N", 0.3333, 0.5, 0.2305], ["N", 0.5, 0.8333, 0.2305], ["N", 0.5, 0.3333, 0.2305], ["N", 0.6667, 0.6667, 0.2305], ["N", 0.8333, 1.0, 0.2305], ["N", 0.6667, 0.1667, 0.2305], ["N", 0.8333, 0.5, 0.2305], ["N", 0.0, 0.8333, 0.2305], ["N", 1.0, 0.3333, 0.2305], ["H", 0.3333, 1.0, 0.2518], ["H", 0.1667, 0.1667, 0.2518], ["H", 0.3333, 0.5, 0.2518], ["H", 0.5, 0.8333, 0.2518], ["H", 0.6667, 0.6667, 0.2518], ["H", 0.6667, 0.1667, 0.2518], ["H", 0.8333, 0.5, 0.2518], ["H", 0.0, 0.8333, 0.2518], ["H", 1.0, 0.3333, 0.2518], ["O", 0.0546, 0.13, 0.9212], ["Ta", 0.5107, 0.4903, 0.8889], ["Ta", 0.3559, 0.0525, 0.6451], ["N", 0.2036, 0.3221, 0.9605], ["N", 0.3233, 0.6206, 0.7265], ["O", 0.1566, 0.7921, 0.8892], ["O", 0.9632, 0.5312, 0.8932], ["O", 0.2087, 0.0823, 0.8876], ["O", 0.8987, 0.8605, 0.761], ["O", 0.5823, 0.2603, 0.7099], ["O", 0.3724, 0.3617, 0.9164], ["O", 0.4242, 0.1641, 0.6148], ["Si", 0.0382, 0.2894, 0.7596], ["N", 0.3432, 0.8327, 0.7792], ["Ta", 0.0557, 0.7128, 0.6466], ["O", 0.6358, 0.8236, 0.9659], ["O", 0.642, 0.647, 0.7574], ["Si", 0.6351, 0.5028, 0.7665], ["O", 0.3461, 0.9137, 0.9288], ["Ta", 0.8684, 0.6648, 0.8144], ["Si", 0.4193, 0.2403, 0.7856], ["O", 0.9911, 0.5128, 0.6314], ["N", 0.4673, 0.1312, 0.7811], ["Si", 0.5427, 0.9448, 0.6554], ["O", 0.8193, 0.8128, 0.8124], ["Ta", 0.0303, 0.2703, 0.9375], ["N", 0.7829, 0.6567, 0.9621], ["Si", 0.3478, 0.3184, 0.9486], ["Si", 0.2542, 0.4622, 0.7101], ["Si", 0.0731, 0.0042, 0.9088], ["O", 0.9305, 0.3121, 0.6741], ["Si", 0.4731, 0.0929, 0.7062], ["Si", 0.6595, 0.5012, 0.9491], ["O", 0.1488, 0.3298, 0.8235], ["N", 0.5047, 0.9792, 0.7269], ["Si", 0.7307, 0.3416, 0.7257], ["O", 0.9568, 0.7113, 0.679], ["O", 0.395, 0.222, 0.6655], ["O", 0.7181, 0.4428, 0.7486], ["O", 0.8971, 0.9575, 0.8569], ["O", 0.3252, 0.3569, 0.7113], ["Si", 0.0403, 0.9207, 0.7805], ["O", 0.2996, 0.353, 0.6223], ["N", 0.8931, 0.9194, 0.6704], ["O", 0.3086, 0.6262, 0.6243], ["O", 0.1985, 0.6939, 0.6671], ["O", 0.941, 0.2765, 0.9025], ["N", 0.0505, 0.0458, 0.8047], ["Si", 0.5339, 0.7505, 0.8818], ["O", 0.6994, 0.9024, 0.7357], ["O", 0.042, 0.9295, 0.7118], ["N", 0.3161, 0.095, 0.7112], ["Si", 0.178, 0.8283, 0.9213], ["N", 0.2271, 0.7841, 0.8367], ["O", 0.4677, 0.7821, 0.6652], ["Si", 0.3798, 0.1498, 0.8823], ["Si", 0.1964, 0.7425, 0.8015], ["N", 0.6503, 0.5633, 0.9175], ["O", 0.5013, 0.9741, 0.8225], ["Ta", 0.7729, 0.797, 0.9374], ["O", 0.964, 0.0393, 0.6271], ["O", 0.9416, 0.5511, 0.8253], ["O", 0.1115, 0.6925, 0.9413], ["Si", 0.7986, 0.931, 0.6438], ["O", 0.699, 0.525, 0.7979], ["Si", 0.8312, 0.8008, 0.8713], ["O", 0.8234, 0.0658, 0.8174], ["Si", 0.9275, 0.3278, 0.7079], ["N", 0.5968, 0.8315, 0.914], ["O", 0.7039, 0.8137, 0.6221], ["N", 0.3589, 0.1717, 0.9593], ["N", 0.2654, 0.4895, 0.6732], ["O", 0.9068, 0.9291, 0.9614], ["O", 0.8854, 0.1772, 0.9623], ["O", 0.7786, 0.7348, 0.7134], ["Si", 0.1677, 0.2244, 0.8029], ["N", 0.7776, 0.2083, 0.7264], ["N", 0.658, 0.0523, 0.7757], ["O", 0.4071, 0.5853, 0.887], ["Si", 0.6748, 0.0386, 0.7401], ["Ta", 0.3443, 0.7911, 0.7385], ["Si", 0.1823, 0.9612, 0.7278], ["Si", 0.4332, 0.0871, 0.9414], ["O", 0.1604, 0.577, 0.8002], ["N", 0.1552, 0.202, 0.6713], ["O", 0.1508, 0.486, 0.9163], ["N", 0.9566, 0.3213, 0.7903], ["O", 0.0764, 0.3313, 0.6317], ["N", 0.5359, 0.0372, 0.9603], ["Ta", 0.5019, 0.8497, 0.9449], ["Si", 0.3128, 0.6494, 0.6574], ["O", 0.9252, 0.7074, 0.6222], ["N", 0.3331, 0.6769, 0.9583], ["N", 0.0511, 0.7779, 0.7936], ["N", 0.9037, 0.7121, 0.8554], ["O", 0.3186, 0.2388, 0.8096], ["Ta", 0.0465, 0.6511, 0.86], ["Si", 0.0522, 0.0426, 0.657], ["O", 0.1998, 0.8221, 0.7264], ["O", 0.4949, 0.4586, 0.9636], ["O", 0.2126, 0.853, 0.623], ["O", 0.4862, 0.9712, 0.6254], ["Si", 0.7554, 0.7941, 0.7428], ["Si", 0.301, 0.2237, 0.6919], ["Si", 0.8972, 0.9742, 0.8233], ["O", 0.1721, 0.0065, 0.7595], ["O", 0.8791, 0.4471, 0.7104], ["Si", 0.3923, 0.9044, 0.8481], ["O", 0.0501, 0.4609, 0.964], ["N", 0.0766, 0.3573, 0.7253], ["O", 0.4679, 0.1645, 0.9113], ["Si", 0.1689, 0.5831, 0.9442], ["O", 0.4633, 0.8328, 0.8674], ["O", 0.9086, 0.1246, 0.7608], ["Si", 0.8257, 0.1438, 0.7884], ["Si", 0.9448, 0.3498, 0.6413], ["O", 0.7108, 0.0034, 0.6553], ["O", 0.1505, 0.9714, 0.6552], ["O", 0.4584, 0.3118, 0.8703], ["Si", 0.4916, 0.0002, 0.7894], ["O", 0.6482, 0.4832, 0.6105], ["O", 0.3967, 0.0384, 0.8637], ["O", 0.4728, 0.3811, 0.7681], ["O", 0.8159, 0.2461, 0.6221], ["N", 0.6505, 0.7016, 0.8701], ["Si", 0.0737, 0.428, 0.8181], ["Si", 0.9117, 0.8149, 0.6936], ["Si", 0.2128, 0.351, 0.65], ["O", 0.6763, 0.372, 0.9602], ["N", 0.4789, 0.0348, 0.6734], ["Si", 0.0268, 0.4287, 0.8879], ["N", 0.0704, 0.4693, 0.854], ["O", 0.1291, 0.9347, 0.9324], ["O", 0.1757, 0.2863, 0.7712], ["N", 0.9027, 0.8611, 0.9046]]}, "definitions": "The barrier for holes is the channel's valence edge less the insulator's, and that for electrons is the insulator's conduction edge less the channel's. By our own rule, the glass's valence edge passes over one filled level for every 20 anions, which in oxides usually puts it 0.2 to 0.7 eV under the highest, and with nitrogen can put it further. Its conduction edge passes over up to as many empty levels that are spread over fewer than ten atoms.", "run_times": ["r²SCAN and HSE06 on the channel's crystal (4 atoms): 11 s on 16 vCPUs (Intel Xeon).", "melt, quench and vibrations of the glass with PET-MAD, 6 runs (113 atoms): 2,374 to 2,473 s each on 4 vCPUs (AMD EPYC).", "r²SCAN relaxation of the glass in the DFT code, 6 runs (113 atoms): 120 to 765 s each on 16 vCPUs (AMD EPYC, Intel Xeon).", "levels of the glass in the DFT code, once with HSE06 and twice with dielectric-dependent PBE0, 6 runs (113 atoms): 198 to 462 s each on 16 vCPUs (AMD EPYC, Intel Xeon).", "melt and quench of the insulator on the channel with PET-MAD, 10 runs (303 atoms): 1,534 to 1,923 s each on 16 vCPUs (AMD EPYC, Intel Xeon).", "r²SCAN relaxation of the stack in the DFT code, 10 runs (393 atoms): 356 to 1,031 s each on 16 vCPUs (AMD EPYC, Intel Xeon)."]}